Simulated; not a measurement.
{"material": "amorphous Mg₀.₇Ta₀.₃O₁.₄₅ on monolayer MoS₂", "family": "amorphous insulators on monolayer channels", "design": {"channel": "MoS2", "host": "Mg", "guest": "Ta", "share": 0.3, "nitrogen": 0}, "what": "one periodic stack of amorphous Mg₀.₇Ta₀.₃O₁.₄₅ and monolayer MoS₂, with two interfaces", "formula": "Mg37Mo12Ta16H8O81S24", "method": "A stack is periodic, with one perfect trigonal prismatic sheet of 12 formula units between the two faces of a film of the insulator. The film was melted and quenched alone by the learned potential PET-MAD, with every mass set to 25 u, and four hydrogens on each face, which extra anions balance (two H₂O in an oxide). Restraints kept it within 21 Å, the anions apart, and each hydrogen on an anion near its face. That potential, with D3's dispersion, laid the sheet on the film and set the stack's height. Then r²SCAN+rVV10 relaxed its atoms for up to about eight steps at Γ, and r²SCAN at one other k-point lined up the sheet and the film's middle by the potentials at their atoms. The insulator's edges are medians over 6 cells of the glass alone, which PET-MAD quenched and r²SCAN relaxed. They are from PBE0 with 1/ε∞ of exact exchange, in one snapshot of PET-MAD's zero-point and 300 K vibrations. The sheet is cut from the 2H crystal, as r²SCAN+rVV10 relaxes that. Its edges are the free sheet's in HSE06, each moved as spin–orbit coupling moves r²SCAN's. The code is our DFT code, but for the crystal, the spin–orbit shifts and the glass's ε∞, which are VASP's.", "check_against_measurements": {"summary": "This method failed its check, against 20 barriers for holes by photoemission on MoS₂ and WS₂ of one or more layers. A change of insulator was 1.31 eV off (root mean square), where 0.5 was allowed and predicting no change gives 1.28. The values were 1.0 eV off, and the worst, one each of TiO₂ and ZnO, 2.5 eV. Three changes of channel on silica were 0.95 eV off, against 0.57. Six conduction edges by internal photoemission were from 0.4 eV too low to 1.4 eV too high. These figures are from before hydrogen was tethered to the anions in the melt. The channel's gap, which the barrier for electrons subtracts, is unchecked, as are the density, the permittivity and the bonds.", "properties": {}}, "caveats": ["The barriers rest on the dipoles of the film's faces, which the potential and the assumed amount of hydrogen set, and the standard errors leave that out. The potential feels no long-range field, and nothing keeps a film unpolarised. So a stack's barriers are for the film's middle, between faces whose own can differ by 2 eV. An insulator that is grown on a sheet may meet it quite differently, and its screening of the sheet's gap isn't included.", "A stack has a gap if r²SCAN gives it over 0.3 eV at its one k-point. The others are averaged in, and the mean is unsound if they are the majority.", "By our own rule, a cell is partly crystallised if its cations' strongest Bragg peak is over half a perfect crystal's. Glassy ones have 0.15 to 0.4 of it, and some lie between.", "The hybrid's gaps of these glasses can miss those of real films by about 2 eV either way. Silica's is 9.9 eV against a measured 8.9 (Afanas'ev and Stesmans, 2000).", "The quick quench leaves defects in some films, such as molecules of water, or silicon with under four anions."], "this_stack": {"electron_barrier_ev": 2.577, "hole_barrier_ev": 1.578, "r2scan_gap_at_one_k_point_ev": 1.663}, "mean_of_all_stacks": {"electron_barrier_ev": 2.733, "hole_barrier_ev": 1.422, "percent_with_a_gap": 100.0}, "partly_crystallised": false, "strongest_bragg_peak_of_the_cations": 0.198, "closest_pair_across_without_hydrogen": {"atoms": "S–O", "angstrom": 2.91}, "hydrogens_on_no_anion": 0, "oxygens_with_two_or_more_hydrogens": 0, "quench_ps": 14.7, "structure_from_learned_potential": {"lattice_angstrom": [[11.0, 0.0, 0.0], [-5.5, 9.526, 0.0], [0.0, 0.0, 25.431]], "sites_fractional": [["Mo", 0.1695, 0.673, 0.0577], ["S", 0.8345, 0.3392, 0.9952], ["S", 0.8357, 0.3421, 0.1169], ["Mo", 0.3351, 0.005, 0.0584], ["S", 0.0036, 0.674, 0.9962], ["S", 0.0014, 0.6717, 0.1184], ["Mo", 0.1699, 0.1718, 0.0571], ["S", 0.8344, 0.8369, 0.9966], ["S", 0.8354, 0.8387, 0.1187], ["Mo", 0.3356, 0.5057, 0.0582], ["S", 0.0019, 0.1714, 0.9959], ["S", 0.0017, 0.1742, 0.1157], ["Mo", 0.5007, 0.8374, 0.0586], ["S", 0.1714, 0.508, 0.9963], ["S", 0.1675, 0.5053, 0.1185], ["Mo", 0.5017, 0.3389, 0.0581], ["S", 0.1691, 0.0044, 0.9967], ["S", 0.1674, 0.005, 0.1193], ["Mo", 0.6678, 0.6713, 0.0581], ["S", 0.3366, 0.3401, 0.9967], ["S", 0.3346, 0.3386, 0.119], ["Mo", 0.834, 0.0033, 0.0573], ["S", 0.5018, 0.6719, 0.9974], ["S", 0.5017, 0.6715, 0.1198], ["Mo", 0.6676, 0.1718, 0.0573], ["S", 0.3363, 0.8397, 0.9972], ["S", 0.3347, 0.8384, 0.1195], ["Mo", 0.8347, 0.507, 0.0564], ["S", 0.4997, 0.172, 0.9971], ["S", 0.5026, 0.1726, 0.1192], ["Mo", 0.0019, 0.8388, 0.0577], ["S", 0.6662, 0.5056, 0.9964], ["S", 0.6692, 0.5053, 0.1189], ["Mo", 0.0026, 0.3414, 0.0562], ["S", 0.6667, 0.0023, 0.9975], ["S", 0.6689, 0.0059, 0.1188], ["O", 0.0197, 0.7926, 0.6705], ["Mg", 0.1521, 0.3064, 0.2732], ["Ta", 0.2523, 0.472, 0.4361], ["O", 0.6604, 0.9597, 0.2764], ["O", 0.6209, 0.7977, 0.3619], ["Mg", 0.0531, 0.9592, 0.2498], ["Mg", 0.0577, 0.6552, 0.6403], ["Ta", 0.1295, 0.982, 0.655], ["O", 0.2892, 0.0457, 0.6991], ["O", 0.5667, 0.9773, 0.4614], ["O", 0.6884, 0.5982, 0.2974], ["Mg", 0.4332, 0.2088, 0.739], ["O", 0.137, 0.1609, 0.3832], ["Ta", 0.0516, 0.212, 0.585], ["O", 0.8328, 0.5431, 0.7468], ["Mg", 0.4747, 0.5182, 0.3313], ["O", 0.3049, 0.874, 0.4833], ["O", 0.8838, 0.0399, 0.4329], ["Mg", 0.2463, 0.8939, 0.7597], ["O", 0.1231, 0.4598, 0.268], ["O", 0.063, 0.9218, 0.489], ["O", 0.0276, 0.0176, 0.5962], ["O", 0.0419, 0.6908, 0.3747], ["Mg", 0.4483, 0.0726, 0.638], ["O", 0.084, 0.1438, 0.2262], ["O", 0.062, 0.3744, 0.4199], ["O", 0.6975, 0.3952, 0.8751], ["O", 0.8634, 0.209, 0.2075], ["Mg", 0.6608, 0.9912, 0.5899], ["O", 0.7172, 0.2459, 0.2915], ["O", 0.0872, 0.3758, 0.7386], ["Mg", 0.5785, 0.2785, 0.5518], ["Mg", 0.0168, 0.5311, 0.7528], ["Mg", 0.1741, 0.8772, 0.5369], ["Ta", 0.2912, 0.1735, 0.3479], ["O", 0.3235, 0.7996, 0.3174], ["O", 0.5587, 0.8751, 0.7718], ["Mg", 0.9071, 0.2043, 0.778], ["Ta", 0.7646, 0.0803, 0.4737], ["O", 0.4529, 0.9019, 0.6771], ["O", 0.3758, 0.5895, 0.6908], ["O", 0.4896, 0.2647, 0.372], ["O", 0.5213, 0.0469, 0.3725], ["Ta", 0.6744, 0.7196, 0.4176], ["Mg", 0.1373, 0.5695, 0.5511], ["O", 0.3299, 0.5519, 0.3717], ["Ta", 0.4322, 0.4184, 0.6405], ["O", 0.6449, 0.8418, 0.6391], ["O", 0.7814, 0.442, 0.3784], ["O", 0.327, 0.3315, 0.3067], ["Mg", 0.7392, 0.4137, 0.6864], ["O", 0.6203, 0.5009, 0.6657], ["O", 0.8862, 0.5231, 0.2757], ["Mg", 0.7109, 0.8255, 0.782], ["O", 0.3214, 0.3547, 0.4535], ["O", 0.0344, 0.3812, 0.5811], ["Mg", 0.8186, 0.3069, 0.8728], ["O", 0.779, 0.0953, 0.7183], ["Mg", 0.2704, 0.6125, 0.3043], ["O", 0.8801, 0.0129, 0.8043], ["O", 0.9358, 0.5092, 0.8288], ["O", 0.7247, 0.6667, 0.8175], ["Mg", 0.5986, 0.6357, 0.5339], ["O", 0.788, 0.2089, 0.3987], ["O", 0.8681, 0.1318, 0.6166], ["O", 0.4761, 0.5795, 0.597], ["O", 0.1998, 0.7001, 0.7475], ["Ta", 0.7265, 0.5009, 0.8132], ["O", 0.4379, 0.0547, 0.7851], ["Mg", 0.5169, 0.8918, 0.3309], ["O", 0.0702, 0.1966, 0.5147], ["O", 0.0471, 0.0654, 0.6989], ["Ta", 0.6623, 0.2428, 0.357], ["Mg", 0.0936, 0.0955, 0.4568], ["Mg", 0.7064, 0.7025, 0.6507], ["O", 0.4826, 0.1894, 0.4783], ["Ta", 0.8275, 0.5811, 0.5368], ["O", 0.4657, 0.6422, 0.2742], ["Mg", 0.9663, 0.1924, 0.3811], ["Mg", 0.9228, 0.3768, 0.2544], ["Mg", 0.5096, 0.3746, 0.4485], ["O", 0.8227, 0.2574, 0.5], ["O", 0.6173, 0.1433, 0.589], ["O", 0.9652, 0.2688, 0.8518], ["Mg", 0.0636, 0.0406, 0.7774], ["O", 0.8458, 0.7536, 0.3771], ["Mg", 0.9743, 0.7597, 0.4385], ["O", 0.3556, 0.541, 0.7993], ["Mg", 0.428, 0.7849, 0.4964], ["O", 0.7869, 0.71, 0.5775], ["O", 0.2261, 0.6401, 0.6215], ["Ta", 0.8761, 0.6132, 0.3348], ["O", 0.7935, 0.7319, 0.4791], ["O", 0.5766, 0.5345, 0.3988], ["Mg", 0.8994, 0.4018, 0.4396], ["O", 0.1991, 0.23, 0.8012], ["O", 0.032, 0.6788, 0.5632], ["O", 0.2546, 0.9778, 0.601], ["O", 0.9455, 0.464, 0.6712], ["O", 0.5879, 0.2005, 0.6973], ["O", 0.2126, 0.3261, 0.6278], ["O", 0.2661, 0.0055, 0.3964], ["O", 0.0217, 0.7818, 0.2803], ["Ta", 0.4347, 0.7457, 0.6382], ["Ta", 0.8424, 0.0703, 0.2524], ["Mg", 0.898, 0.8935, 0.5348], ["O", 0.2233, 0.0393, 0.2961], ["O", 0.7769, 0.4317, 0.582], ["Mg", 0.1273, 0.4521, 0.6595], ["Ta", 0.6059, 0.0618, 0.7456], ["Mg", 0.8292, 0.2907, 0.6004], ["O", 0.6243, 0.4678, 0.513], ["O", 0.2555, 0.5911, 0.4904], ["O", 0.8535, 0.9011, 0.2454], ["O", 0.9144, 0.5677, 0.4741], ["Mg", 0.1921, 0.8541, 0.3328], ["O", 0.5563, 0.3541, 0.7889], ["Ta", 0.2598, 0.3847, 0.7601], ["Mg", 0.9177, 0.7511, 0.7417], ["Mg", 0.5559, 0.1986, 0.8399], ["O", 0.3651, 0.3375, 0.7113], ["Mg", 0.8408, 0.9897, 0.6773], ["O", 0.0743, 0.8773, 0.7833], ["O", 0.7638, 0.97, 0.5293], ["O", 0.5407, 0.702, 0.4712], ["O", 0.7225, 0.2063, 0.7948], ["O", 0.462, 0.8249, 0.5698], ["O", 0.6405, 0.1312, 0.8906], ["Ta", 0.4167, 0.0255, 0.4401], ["O", 0.7902, 0.8094, 0.7152], ["Mg", 0.3751, 0.7024, 0.758], ["Mg", 0.6786, 0.7808, 0.2861], ["O", 0.957, 0.1796, 0.3072], ["O", 0.4418, 0.2806, 0.6037], ["H", 0.4457, 0.6145, 0.2379], ["H", 0.0917, 0.1632, 0.1889], ["H", 0.0134, 0.7111, 0.2555], ["H", 0.6843, 0.5521, 0.2645], ["H", 0.9987, 0.5859, 0.8512], ["H", 0.8875, 0.0377, 0.8411], ["H", 0.0601, 0.3089, 0.8637], ["H", 0.6074, 0.0742, 0.9212]]}, "structure_after_r2scan": {"lattice_angstrom": [[11.0, 0.0, 0.0], [-5.5, 9.526, 0.0], [0.0, 0.0, 25.431]], "sites_fractional": [["Mo", 0.1718, 0.6769, 0.0513], ["S", 0.837, 0.3424, 0.9894], ["S", 0.839, 0.3461, 0.112], ["Mo", 0.339, 0.0106, 0.0522], ["S", 0.0056, 0.6773, 0.9894], ["S", 0.0044, 0.6763, 0.1124], ["Mo", 0.1722, 0.1768, 0.0511], ["S", 0.8377, 0.8429, 0.9899], ["S", 0.839, 0.8429, 0.113], ["Mo", 0.3378, 0.5098, 0.0516], ["S", 0.0048, 0.1759, 0.9897], ["S", 0.0055, 0.1782, 0.1113], ["Mo", 0.5048, 0.843, 0.0524], ["S", 0.1723, 0.5106, 0.9896], ["S", 0.1707, 0.5098, 0.1128], ["Mo", 0.5051, 0.3436, 0.052], ["S", 0.173, 0.0103, 0.9901], ["S", 0.1708, 0.0095, 0.1131], ["Mo", 0.6716, 0.6766, 0.0518], ["S", 0.3392, 0.3437, 0.99], ["S", 0.3377, 0.3432, 0.1131], ["Mo", 0.8384, 0.0093, 0.0518], ["S", 0.5049, 0.677, 0.9906], ["S", 0.5045, 0.6757, 0.1135], ["Mo", 0.6715, 0.1769, 0.0519], ["S", 0.3397, 0.8446, 0.9904], ["S", 0.3374, 0.8427, 0.1134], ["Mo", 0.8379, 0.5106, 0.0505], ["S", 0.5051, 0.1775, 0.9908], ["S", 0.5057, 0.1772, 0.1137], ["Mo", 0.005, 0.8433, 0.0511], ["S", 0.6701, 0.5103, 0.9898], ["S", 0.6729, 0.5105, 0.113], ["Mo", 0.0049, 0.3442, 0.0508], ["S", 0.6716, 0.0091, 0.9916], ["S", 0.6721, 0.01, 0.1136], ["O", 0.0159, 0.7952, 0.6732], ["Mg", 0.1501, 0.3066, 0.2741], ["Ta", 0.2599, 0.479, 0.4393], ["O", 0.655, 0.9605, 0.2758], ["O", 0.6168, 0.7988, 0.3619], ["Mg", 0.0493, 0.9625, 0.2528], ["Mg", 0.0881, 0.6761, 0.6495], ["Ta", 0.1299, 0.9833, 0.6573], ["O", 0.291, 0.0466, 0.701], ["O", 0.5667, 0.9727, 0.4614], ["O", 0.6854, 0.5999, 0.2976], ["Mg", 0.4402, 0.2123, 0.7387], ["O", 0.1397, 0.1633, 0.3861], ["Ta", 0.0522, 0.2092, 0.587], ["O", 0.8261, 0.5409, 0.748], ["Mg", 0.472, 0.5171, 0.3316], ["O", 0.306, 0.8765, 0.4856], ["O", 0.884, 0.042, 0.4336], ["Mg", 0.2483, 0.8981, 0.7615], ["O", 0.121, 0.4604, 0.2697], ["O", 0.0564, 0.9144, 0.4913], ["O", 0.0288, 0.0152, 0.5975], ["O", 0.0373, 0.692, 0.3772], ["Mg", 0.447, 0.0654, 0.6393], ["O", 0.083, 0.1458, 0.226], ["O", 0.0679, 0.378, 0.4231], ["O", 0.6983, 0.3921, 0.8769], ["O", 0.865, 0.2125, 0.2075], ["Mg", 0.6571, 0.9829, 0.5908], ["O", 0.7252, 0.2452, 0.2942], ["O", 0.0884, 0.3751, 0.7409], ["Mg", 0.567, 0.2737, 0.5543], ["Mg", 0.0192, 0.5353, 0.7534], ["Mg", 0.1696, 0.8712, 0.539], ["Ta", 0.2918, 0.175, 0.3498], ["O", 0.3201, 0.8002, 0.3201], ["O", 0.5599, 0.8757, 0.7739], ["Mg", 0.9085, 0.2039, 0.7805], ["Ta", 0.7644, 0.0797, 0.4743], ["O", 0.4632, 0.9023, 0.6771], ["O", 0.3898, 0.5915, 0.6938], ["O", 0.4917, 0.266, 0.3718], ["O", 0.5241, 0.0495, 0.3738], ["Ta", 0.6649, 0.717, 0.4181], ["Mg", 0.1371, 0.5656, 0.5558], ["O", 0.3294, 0.5519, 0.373], ["Ta", 0.4325, 0.4176, 0.6431], ["O", 0.6519, 0.8376, 0.6394], ["O", 0.7821, 0.4439, 0.3799], ["O", 0.3238, 0.3306, 0.3077], ["Mg", 0.7531, 0.4172, 0.6817], ["O", 0.622, 0.4978, 0.6656], ["O", 0.8809, 0.5247, 0.2763], ["Mg", 0.7103, 0.8235, 0.7856], ["O", 0.3259, 0.3595, 0.4567], ["O", 0.0296, 0.3759, 0.5833], ["Mg", 0.8129, 0.2998, 0.8725], ["O", 0.7832, 0.0974, 0.7203], ["Mg", 0.2679, 0.6128, 0.307], ["O", 0.8807, 0.011, 0.8071], ["O", 0.935, 0.5054, 0.8285], ["O", 0.7248, 0.6646, 0.8215], ["Mg", 0.5972, 0.6333, 0.5339], ["O", 0.7897, 0.2134, 0.4027], ["O", 0.8646, 0.1254, 0.6156], ["O", 0.4746, 0.5754, 0.5978], ["O", 0.2027, 0.7066, 0.7434], ["Ta", 0.7251, 0.4986, 0.8146], ["O", 0.4404, 0.0552, 0.7855], ["Mg", 0.5145, 0.8941, 0.3316], ["O", 0.0697, 0.1932, 0.5166], ["O", 0.0466, 0.0668, 0.7007], ["Ta", 0.6653, 0.2445, 0.3589], ["Mg", 0.0913, 0.0905, 0.4589], ["Mg", 0.7134, 0.7009, 0.6545], ["O", 0.484, 0.1904, 0.4792], ["Ta", 0.8289, 0.5733, 0.5452], ["O", 0.4614, 0.6417, 0.2746], ["Mg", 0.9717, 0.1984, 0.3834], ["Mg", 0.922, 0.3812, 0.2551], ["Mg", 0.5133, 0.3775, 0.4507], ["O", 0.8223, 0.2563, 0.5037], ["O", 0.608, 0.1325, 0.5859], ["O", 0.9587, 0.2586, 0.8565], ["Mg", 0.065, 0.0422, 0.7794], ["O", 0.8387, 0.7503, 0.3788], ["Mg", 0.9599, 0.7522, 0.4418], ["O", 0.3505, 0.5441, 0.8021], ["Mg", 0.4236, 0.7818, 0.4977], ["O", 0.7895, 0.7068, 0.5794], ["O", 0.2339, 0.6347, 0.624], ["Ta", 0.8725, 0.6142, 0.3366], ["O", 0.7803, 0.739, 0.4798], ["O", 0.5754, 0.5322, 0.3985], ["Mg", 0.9041, 0.4048, 0.4435], ["O", 0.1968, 0.2331, 0.8043], ["O", 0.0322, 0.6726, 0.5688], ["O", 0.2506, 0.9637, 0.6044], ["O", 0.9632, 0.4845, 0.6768], ["O", 0.5914, 0.199, 0.6975], ["O", 0.211, 0.3257, 0.6305], ["O", 0.2683, 0.0079, 0.3983], ["O", 0.0184, 0.7841, 0.2821], ["Ta", 0.4408, 0.74, 0.6392], ["Ta", 0.8387, 0.0738, 0.2537], ["Mg", 0.8944, 0.8913, 0.5369], ["O", 0.2195, 0.04, 0.2982], ["O", 0.7725, 0.4218, 0.5902], ["Mg", 0.1156, 0.4432, 0.6608], ["Ta", 0.6081, 0.0614, 0.746], ["Mg", 0.8188, 0.271, 0.5855], ["O", 0.6272, 0.4656, 0.5169], ["O", 0.2473, 0.5921, 0.4929], ["O", 0.8501, 0.905, 0.2455], ["O", 0.907, 0.5653, 0.4791], ["Mg", 0.1888, 0.855, 0.3355], ["O", 0.5513, 0.3521, 0.7922], ["Ta", 0.2615, 0.3873, 0.7624], ["Mg", 0.9175, 0.7508, 0.7449], ["Mg", 0.5513, 0.1983, 0.841], ["O", 0.3666, 0.3376, 0.7137], ["Mg", 0.8393, 0.9874, 0.6793], ["O", 0.076, 0.8785, 0.7856], ["O", 0.7597, 0.9658, 0.5291], ["O", 0.517, 0.6797, 0.4699], ["O", 0.7217, 0.2025, 0.7978], ["O", 0.466, 0.8178, 0.5704], ["O", 0.6271, 0.1308, 0.897], ["Ta", 0.4182, 0.0255, 0.4418], ["O", 0.7896, 0.809, 0.719], ["Mg", 0.3765, 0.7045, 0.7582], ["Mg", 0.6742, 0.7815, 0.2862], ["O", 0.9556, 0.1774, 0.3092], ["O", 0.4335, 0.2735, 0.6069], ["H", 0.4395, 0.6127, 0.2384], ["H", 0.0837, 0.1651, 0.1889], ["H", 0.0071, 0.7127, 0.257], ["H", 0.6846, 0.5546, 0.2649], ["H", 0.9962, 0.5749, 0.8536], ["H", 0.8924, 0.0401, 0.8436], ["H", 0.0539, 0.2972, 0.8677], ["H", 0.6086, 0.0357, 0.8972]]}, "definitions": "The barrier for holes is the channel's valence edge less the insulator's, and that for electrons is the insulator's conduction edge less the channel's. By our own rule, the glass's valence edge passes over one filled level for every 20 anions, which in oxides usually puts it 0.2 to 0.7 eV under the highest, and with nitrogen can put it further. Its conduction edge passes over up to as many empty levels that are spread over fewer than ten atoms.", "run_times": ["r²SCAN and HSE06 on the channel in our DFT code, 2 runs (3 to 12 atoms): 8 to 30 s each on 16 vCPUs (AMD EPYC, Intel Xeon).", "melt, quench and vibrations of the glass with PET-MAD, 6 runs (115 atoms): 2,219 to 2,625 s each on 4 vCPUs (AMD EPYC).", "r²SCAN relaxation of the glass in our DFT code, 6 runs (115 atoms): 159 to 523 s each on 16 vCPUs (AMD EPYC).", "levels of the glass in our DFT code, once with HSE06 and twice with dielectric-dependent PBE0, 6 runs (115 atoms): 299 to 588 s each on 16 vCPUs (AMD EPYC).", "melt and quench of the film with PET-MAD, 16 runs (142 atoms): 859 to 3,323 s each on 4 vCPUs (AMD EPYC, Intel Xeon).", "relaxation of the sheet on the film with PET-MAD and D3, 16 runs (178 atoms): 377 to 754 s each on 4 vCPUs (AMD EPYC, Intel Xeon).", "r²SCAN+rVV10 relaxation of the stack in our DFT code, 16 runs (178 atoms): 63 to 123 s each on 16 vCPUs (AMD EPYC)."]}